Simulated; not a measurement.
{"formula": "CuAl6(PO4)4(OH)8·4H2O", "space_group": "P-1", "property": "orbital make-up of the electronic states", "method": {"name": "r²SCAN+U (U = 3 eV on Cu), with Löwdin's projections of the states", "program": "our DFT code", "known_error": "In our tests on eleven compounds of Cr to Ni, VASP's U, which acts on other orbitals than our DFT code's, gave the d states 1 to 9 points more of the valence edge, in one made the lowest empty state another band's, and moved the d states' centre up by up to 0.4 eV and the anion's p down by up to 0.6 in the five where those were compared, while another choice of orbitals often changes a share by 10 to 60% of itself."}, "notes": ["Our DFT code projects the states on free atoms' orbitals, made orthogonal by Löwdin's method, and our own script averages over energy, so counts and shares are approximate.", "A shell's centre is the mean energy of the middle 80% of its filled states, over all its element's atoms, and its marks are the means around their 10% and 90% points. Its count includes its share of the bonds, so a formally empty shell has one too.", "What a shell has below the lowest energy that is counted, as in the 2s bands of N, O and F, is left out, so its count can be short.", "Energies are from the valence-band top, and states are counted down to −12 eV. A shell may have gaps between its marks, so its centre is a mean and needn't be a level. Weight in a distant band can pull a mark far out, and the centre too.", "The U lowers the filled states of the shell that it acts on and raises the empty ones, so these figures depend on its size.", "The shares of the highest filled and the lowest empty state are means over any states that are degenerate with them. Those within 0.3 eV can differ, since a flatter band nearby can outweigh that state.", "The rest of the states lies in shells that aren't named, such as most elements' outer s, or in no orbital, as between the atoms. Most metals' empty p shells aren't projected on, so their neighbours' counts and shares take in part of that weight.", "The remaining notes are on the crystal's structure and ground state.", "In our tests on ten oxides and oxychlorides of divalent Cu, the gap in r²SCAN with a U missed measured ones by 0.4 eV on average, and was from 1.0 too narrow to 0.4 too wide.", "r²SCAN+U can choose the wrong magnetic order, or give one to a crystal that really has none."], "caution": "The crystal's structure or ground state is in some doubt; see the notes after the results.", "structure": {"cell": {"a": 7.403, "b": 7.625, "c": 9.886, "alpha": 68.37, "beta": 69.69, "gamma": 65.15}, "sites": [["Cu", "1a", 0, 0, 0], ["Al", "2i", 0.2446, 0.5019, 0.2429], ["Al", "2i", 0.2446, 0.8155, 0.7262], ["Al", "2i", 0.2866, 0.1751, 0.7514], ["H", "2i", 0.0131, 0.6567, 0.0838], ["H", "2i", 0.1297, 0.9337, 0.2594], ["H", "2i", 0.175, 0.1641, 0.5437], ["H", "2i", 0.1463, 0.151, 0.1771], ["H", "2i", 0.3462, 0.8152, 0.9503], ["H", "2i", 0.3501, 0.8833, 0.4073], ["H", "2i", 0.4052, 0.0839, 0.3317], ["H", "2i", 0.4296, 0.3011, 0.4291], ["P", "2i", 0.1595, 0.6131, 0.5406], ["P", "2i", 0.3499, 0.3854, 0.9434], ["O", "2i", 0.0119, 0.7201, 0.1534], ["O", "2i", 0.0623, 0.0677, 0.2012], ["O", "2i", 0.0659, 0.3648, 0.387], ["O", "2i", 0.1981, 0.6565, 0.3703], ["O", "2i", 0.2148, 0.5898, 0.8665], ["O", "2i", 0.2132, 0.7721, 0.5656], ["O", "2i", 0.235, 0.0752, 0.6278], ["O", "2i", 0.2651, 0.9143, 0.8767], ["O", "2i", 0.2715, 0.3557, 0.1137], ["O", "2i", 0.2993, 0.4031, 0.6044], ["O", "2i", 0.3293, 0.2204, 0.9043], ["O", "2i", 0.4237, 0.6321, 0.0984], ["O", "2i", 0.4248, 0.9565, 0.3156], ["O", "2i", 0.4646, 0.2921, 0.3269]], "relaxed_in": "r²SCAN+U (U = 3 eV on Cu)", "starting_structure": "a measured one from the Crystallography Open Database"}, "values": {"filled_shells": {"Cu 3d": {"electrons_per_atom": 9.2, "centre_eV": -3.2, "lower_mark_eV": -5.5, "upper_mark_eV": -1.4}, "Al 3p": {"electrons_per_atom": 0.7, "centre_eV": -4.88, "lower_mark_eV": -7.7, "upper_mark_eV": -2.4}, "H 1s": {"electrons_per_atom": 0.4, "centre_eV": -6.66, "lower_mark_eV": -8.2, "upper_mark_eV": -4.1}, "P 3p": {"electrons_per_atom": 1.1, "centre_eV": -5.16, "lower_mark_eV": -6.7, "upper_mark_eV": -2.6}, "O 2p": {"electrons_per_atom": 5.1, "centre_eV": -3.2, "lower_mark_eV": -7.1, "upper_mark_eV": -0.6}}, "shares_within_0.3_eV_of_the_valence_band_top_percent": {"O 2p": 97, "Cu 3d": 1, "the rest": 1}, "shares_within_0.3_eV_of_the_conduction_band_bottom_percent": {"Cu 3d": 67, "O 2p": 27, "Al 3p": 1, "the rest": 5}, "shares_of_the_highest_filled_state_percent": {"O 2p": 98, "the rest": 1}, "shares_of_the_lowest_empty_state_percent": {"Cu 3d": 68, "O 2p": 27, "Al 3p": 1, "the rest": 5}, "other_spins_edge_below_the_valence_band_top_eV": 0.0, "other_spins_edge_above_the_conduction_band_bottom_eV": 3.7, "top_and_bottom_have_opposite_spins": false}, "ground_state": {"method": "r²SCAN+U", "program": "our DFT code", "energy_above_hull_meV_per_atom": 0, "magnetic_order": "ferromagnetic", "kind_of_order_is_decided_in_this_method": false}, "notes_on_the_results": {"notes": ["The remaining notes are on the crystal's structure and ground state.", "Learned potentials relaxed some other structures of this formula and put them higher, and DFT didn't calculate them, so one may still be lower.", "The magnetic order is undecided, since the lowest states are too close to rank with confidence. The spins lie 7.4 Å or more apart and hardly couple, so they would be paramagnetic at all but the lowest temperatures.", "The electrons with a U may settle in several states, and this is the lowest that a search found in this cell."]}, "run_times": {"this_property": ["Our DFT code, r²SCAN+U single point with density of states (55 atoms, 48 k-points, 567-point k-mesh for the density of states, spin-polarised): 13 min on 16 vCPUs (Intel Xeon)."]}}